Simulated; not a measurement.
{"formula": "LaSnTe3", "space_group": "C2/m", "property": "orbital make-up of the electronic states", "method": {"name": "r²SCAN+rVV10, with Löwdin's projections of the states", "program": "our DFT code", "known_error": "In our tests on 61 crystals, our DFT code and VASP agreed within 0.05 eV on a centre and 1 point on a share nine times in ten, but another choice of orbitals often changes a share by 10 to 60% of itself, and typically moves a centre by 0.1 eV, or by 0.3 for an early metal's d and 0.7 for a metal's p."}, "notes": ["Our DFT code projects the states on free atoms' orbitals, made orthogonal by Löwdin's method, and our own script averages over energy, so counts and shares are approximate.", "A shell's centre is the mean energy of the middle 80% of its filled states, over all its element's atoms, and its marks are the means around their 10% and 90% points. Its count includes its share of the bonds, so a formally empty shell has one too.", "Energies are from the valence-band top, and states are counted down to −12 eV, or −17 for La 5d, Sn 5s, Sn 5p, Te 5s and Te 5p. A shell may have gaps between its marks, so its centre is a mean and needn't be a level. Weight in a distant band can pull a mark far out, and the centre too.", "The shares of the highest filled and the lowest empty state are means over any states that are degenerate with them. Those within 0.3 eV can differ, since a flatter band nearby can outweigh that state.", "The rest of the states lies in shells that aren't named, such as most elements' outer s, or in no orbital, as between the atoms. Most metals' empty p shells aren't projected on, so their neighbours' counts and shares take in part of that weight.", "The d shell of La is wide enough to take in part of the neighbours' states, so its weight in the filled states can be too high.", "The f shell of La is empty in the free atom, so its count is mixed in from other states, and its weight in the filled states depends much on the projection.", "r²SCAN puts the empty f levels of La too low, so their share of the lowest empty states can be too high.", "These states are calculated without spin–orbit coupling, which would split Sn 5p and Te 5p."], "caution": "The crystal's structure or ground state is in some doubt; see the notes after the results.", "structure": {"cell": {"a": 18.553, "b": 4.657, "c": 8.512, "beta": 105.06}, "sites": [["La", "4i", 0.2213, 0, 0.2481], ["Sn", "4i", 0.4577, 0, 0.2993], ["Te", "4i", 0.0336, 0, 0.1686], ["Te", "4i", 0.1611, 0, 0.5731], ["Te", "4i", 0.3375, 0, 0.0135]], "relaxed_in": "r²SCAN+rVV10", "starting_structure": "a calculated one from the Alexandria database"}, "values": {"filled_shells": {"La 5d": {"electrons_per_atom": 1.9, "centre_eV": null, "lower_mark_eV": null, "upper_mark_eV": -1.2}, "La 4f": {"electrons_per_atom": 0.2, "centre_eV": -1.48, "lower_mark_eV": -4.0, "upper_mark_eV": -0.7}, "Sn 5s": {"electrons_per_atom": 1.8, "centre_eV": -6.26, "lower_mark_eV": -9.5, "upper_mark_eV": -1.1}, "Sn 5p": {"electrons_per_atom": 2.0, "centre_eV": null, "lower_mark_eV": null, "upper_mark_eV": -1.3}, "Te 5s": {"electrons_per_atom": 1.7, "centre_eV": -10.9, "lower_mark_eV": -12.4, "upper_mark_eV": -8.9}, "Te 5p": {"electrons_per_atom": 4.4, "centre_eV": -2.4, "lower_mark_eV": -4.7, "upper_mark_eV": -1.0}}, "shares_within_0.3_eV_of_the_valence_band_top_percent": {"Te 5p": 62, "Sn 5s": 19, "Sn 5p": 8, "La 5d": 4, "La 4f": 3, "Te 5s": 1, "the rest": 2}, "shares_within_0.3_eV_of_the_conduction_band_bottom_percent": {"Te 5p": 36, "La 5d": 34, "Sn 5p": 15, "Sn 5s": 4, "Te 5s": 3, "La 4f": 3, "the rest": 5}, "shares_of_the_highest_filled_state_percent": {"Te 5p": 60, "Sn 5s": 20, "Sn 5p": 8, "La 5d": 4, "La 4f": 3, "Te 5s": 1, "the rest": 3}, "shares_of_the_lowest_empty_state_percent": {"La 5d": 37, "Te 5p": 34, "Sn 5p": 16, "Sn 5s": 3, "Te 5s": 3, "La 4f": 2, "the rest": 4}}, "ground_state": {"method": "r²SCAN+rVV10", "program": "our DFT code", "energy_above_hull_meV_per_atom": 111, "magnetic_order": "none"}, "notes_on_the_results": {"notes": ["Part of La 5d lies far down, among the s bands, which pull its lower mark down to −9.3 eV, and can pull its centre too, which comes out at −2.89 eV, so neither is given as a value.", "Part of Sn 5p lies far down, among the s bands, which pull its lower mark down to −9.7 eV, and can pull its centre too, which comes out at −3.56 eV, so neither is given as a value.", "The remaining notes are on the crystal's structure and ground state.", "In r²SCAN+rVV10, a gap as narrow as this crystal's is often half the real one, or less."]}, "run_times": {"this_property": ["Our DFT code, r²SCAN+rVV10 single point with density of states (10 atoms, 196 k-points, 1,008-point k-mesh for the density of states): 54 s on 16 vCPUs (AMD EPYC)."]}}